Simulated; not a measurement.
{"title": "CH₃* + H* → CH₄(g), at an atom of a step's edge and the lower terrace's nearest (C–CH₃ and Si–H) on otherwise H-covered 4H-SiC(0001) with bilayer steps", "sort": "recombinative desorption", "process": "epitaxy on 4H-SiC from the vapour, or its doping, pretreatment or contamination", "equation": "CH₃* + H* → CH₄(g)", "surface": "H-covered 4H-SiC(0001) with bilayer steps: the face that ends in Si, with a strip of the top bilayer, four zigzag chains wide, that runs along ⟨11-20⟩ and repeats every eight. The slab is two atomic layers thinner between the strips. The site is at the edge that ends in atoms with one dangling bond each. At the other edge, a top atom of Si is bonded to the lower terrace, and one of C bears two H. The terraces are far narrower than an off-axis wafer's, and only one of the polytype's two sorts of bilayer is on top. Each dangling bond bears H, except at the reacting site. The site is an atom of a step's edge and the lower terrace's nearest (C and Si), of which the first bears CH₃ and the second H. In the equation, * marks a group on the surface.", "series": [{"series": "recombinative desorption, as the reaction changes (crystal: 4H-SiC; face: (0001) with bilayer steps; cover of the other sites: H; site: an atom of a step's edge and the lower terrace's nearest)", "what_changes": "the reaction", "here": "CH₃* + H* → CH₄(g), at an atom of a step's edge and the lower terrace's nearest (C–CH₃ and Si–H)"}, {"series": "recombinative desorption, as the site changes (reaction: CH₃* + H* → CH₄(g); crystal: 4H-SiC; face: (0001) with bilayer steps; cover of the other sites: H)", "what_changes": "the site", "here": "at an atom of a step's edge and the lower terrace's nearest (C–CH₃ and Si–H)"}, {"series": "recombinative desorption, as the face changes (reaction: CH₃* + H* → CH₄(g); crystal: 4H-SiC; cover of the other sites: H; site: an atom of a step's edge and the lower terrace's nearest)", "what_changes": "the face", "here": "(0001) with bilayer steps, at an atom of a step's edge and the lower terrace's nearest (C–CH₃ and Si–H)"}], "method": {"slab": "The slab has 6 atomic layers, and was built at the bulk's r²SCAN+rVV10 lattice constants. Its lowest two layers are held, as is the underside's ending of H. The top's reconstruction and cover were chosen, and weren't tested against others. For this record DFT relaxed all but the 96 held atoms of the slab's 227 (Si₈₀C₈₁H₆₆), in a periodic cell of 12.30 by 21.30 Å at 90° (2.62 nm²) that is 20 Å high.", "dft": "Plane-wave PAW DFT in our DFT code, with a cutoff of 510 eV (around which the plane waves fade out), the single k-point (0.25, 0.25), Gaussian smearing of 0.02 eV and a dipole correction. Each gas is one molecule in a box, at the same cutoff. Structures were converged on r²SCAN+rVV10's own forces, to 0.03 eV/Å unless a doubt says otherwise, by our optimiser, in which a learned potential only chooses the next point. Each energy is then a single point with a search for lower electronic states, magnetic ones included. The values in HSE06-D3(BJ), rev-vdW-DF2 and RPBE are such single points on r²SCAN+rVV10's structures, and not those methods' own minima or saddles. RPBE has no dispersion term, so can put a state that dispersion binds, as it does a large adsorbed molecule, far too high.", "search": "Paths were searched with the potential PET-MAD (PET-MAD-S 1.6, learned from r²SCAN without spin), with D3(BJ) added. From 1 choice of reacting atoms it relaxed 95 poses with the bonds half made, tried to climb from 4 of them to saddles, and drove the bonds from 10 other starts, and found 12 paths, repeats included. One of the lowest paths was then tried in DFT. Each saddle has a negative curvature in DFT, and was followed down on both sides. A lower path, or another reaction altogether, may exist.", "zero_point_terms": "They are harmonic, from the vibrations of 15 atoms at and around the reacting bonds, with all the others held. Each is for r²SCAN+rVV10's own states, and needn't suit a method whose value is between others."}, "known_errors": ["This sort of step missed our check against measurements. Against 6 measured barriers to the desorption of H₂ from Si, Ge and diamond, and of HCl and HBr from Ge, with zero-point terms added and the lowest of our mechanisms for each, r²SCAN+rVV10 was off by 0.33 eV on average (15% of their mean size), and too high in 4. On the same structures the error was 0.34 eV (15%) in HSE06-D3(BJ), 0.43 eV (19%) in rev-vdW-DF2, 0.49 eV (21%) in RPBE. Of 8 differences over 0.3 eV between those cases, r²SCAN+rVV10 had the right sign in 8, and was off by 0.63 eV (39%) on average. Most of the references rest on desorption peaks with an assumed prefactor, and are uncertain by about 15%. The largest misses, on diamond, are each for one mechanism. ", "In 94 random steps of this kind, a second search with two to four times the tries found a path more than 0.1 eV lower, or one with no barrier, in 6, where barriers averaged 1.0 eV. Six slower ones hadn't ended, and neither search can find a mechanism that wasn't among its routes.", "On our structures, mostly of non-metals, VASP's single points repeated 133 of r²SCAN+rVV10's barriers to 0.008 eV on average (1% of their mean size), and 159 reaction energies to 0.012 eV (1%). A finer k-mesh moved such values by under 0.01 eV on average (under 1%), and by 0.17 eV at most.", "Energies are electronic ones, extrapolated to no smearing, with no zero-point, thermal or entropy terms and no spin–orbit coupling. They hold for this slab and coverage, and the slab's size wasn't varied for this case."], "doubts": ["Some of these results are doubtful; see the notes after them."], "reacting_bonds": {"site_and_mechanism": "the two groups join and leave", "bonds_to_form": ["C224–H223"], "bonds_to_break": ["C30–C224", "Si50–H223"]}, "outcome": "One saddle was found on the path.", "values": [{"quantity": "barrier", "definition": "The energy of the saddle less that of the surface before the step.", "eV": {"r²SCAN+rVV10": 3.25, "HSE06-D3(BJ)": 3.51, "rev-vdW-DF2": 3.35, "RPBE": 3.06}, "agreement": "The slab's 3 methods with dispersion span 0.26 eV, or 8% of r²SCAN+rVV10's value.", "zero_point_term_to_add_eV": {"r²SCAN+rVV10": -0.27}}, {"quantity": "reverse barrier", "definition": "The energy of the saddle less that of the path's end.", "eV": {"r²SCAN+rVV10": 0.98, "HSE06-D3(BJ)": 0.98, "rev-vdW-DF2": 1.01, "RPBE": 1.2}, "agreement": "The slab's 3 methods with dispersion span 0.03 eV, or 3% of r²SCAN+rVV10's value.", "zero_point_term_to_add_eV": {"r²SCAN+rVV10": -0.18}}, {"quantity": "reaction energy", "definition": "The energy of the products apart less that of the surface before the step. It's negative where the step releases energy. The surface after is the lowest of 2 relaxed forms.", "eV": {"r²SCAN+rVV10": 2.42, "HSE06-D3(BJ)": 2.73, "rev-vdW-DF2": 2.49, "RPBE": 1.79}, "agreement": "The slab's 3 methods with dispersion agree on the sign, and span 0.31 eV, or 13% of r²SCAN+rVV10's value. RPBE, without dispersion, has the same sign as r²SCAN+rVV10.", "zero_point_term_to_add_eV": {"r²SCAN+rVV10": -0.11}}, {"quantity": "reaction energy before anything leaves", "definition": "The energy of the path's end less that of the surface before the step.", "eV": {"r²SCAN+rVV10": 2.27, "HSE06-D3(BJ)": 2.54, "rev-vdW-DF2": 2.34, "RPBE": 1.85}, "agreement": "The slab's 3 methods with dispersion agree on the sign, and span 0.27 eV, or 12% of r²SCAN+rVV10's value. RPBE, without dispersion, has the same sign as r²SCAN+rVV10.", "zero_point_term_to_add_eV": {"r²SCAN+rVV10": -0.09}}, {"quantity": "desorption energy of what leaves", "definition": "The energy of the products apart less that of the path's end. It includes the surface's relaxation afterwards, and no barrier to it was searched for.", "eV": {"r²SCAN+rVV10": 0.15, "HSE06-D3(BJ)": 0.19, "rev-vdW-DF2": 0.15, "RPBE": -0.07}, "agreement": "The slab's 3 methods with dispersion agree on the sign, and span 0.04 eV, or 27% of r²SCAN+rVV10's value. RPBE, without dispersion, has the opposite sign to r²SCAN+rVV10.", "zero_point_term_to_add_eV": {"r²SCAN+rVV10": -0.02}}], "rate_constants": {"about": "log₁₀ of rates in s⁻¹ over one saddle at one site, by harmonic transition-state theory. Each takes its method's energies, and r²SCAN+rVV10's quantum vibrations of the atoms that the zero-point terms cover, with those under 50 cm⁻¹ raised to that. The spread is that of the methods with dispersion. It isn't the whole error, since tunnelling, other paths, anharmonic motion and the other atoms' entropy are left out. None is given where a barrier is too low for the theory, or from a molecule that the method binds by under 3kT. They haven't been checked against measurements, and aren't rates of growth or etching.", "tables": [{"of": "From the surface before the step over the saddle.", "rates": [{"celsius": 1100, "log10_per_second": {"r²SCAN+rVV10": 4.4, "HSE06-D3(BJ)": 3.5, "rev-vdW-DF2": 4.1, "RPBE": 5.1}, "spread_in_decades": 0.9}, {"celsius": 1350, "log10_per_second": {"r²SCAN+rVV10": 6.2, "HSE06-D3(BJ)": 5.4, "rev-vdW-DF2": 5.9, "RPBE": 6.8}, "spread_in_decades": 0.8}, {"celsius": 1600, "log10_per_second": {"r²SCAN+rVV10": 7.6, "HSE06-D3(BJ)": 6.8, "rev-vdW-DF2": 7.3, "RPBE": 8.1}, "spread_in_decades": 0.8}]}]}, "states": {"about": "All of these are r²SCAN+rVV10's, unless a key names another method. An atom's number is its place in the cell, and a bonded neighbour is any atom within about 1.3 times the sum of the covalent radii, which at a saddle can be a mere contact. Energies count from the surface before the step, with any arriving gas far away. An imaginary wavenumber is from DFT's curvature along a direction that the optimiser's model gave, so its size is a lower limit. Stiff vibrations are the harmonic ones above 1300 cm⁻¹, of the atoms around the reacting bonds alone. Bader's charges are left out where their basins were doubtful, and on a slab with covalent bonds between like atoms, where their signs can mislead. Löwdin's are on another scale, and are too positive by the electrons that their orbitals miss, as their mean shows. Atoms' moments are Hirshfeld's. A slab's gap and edges are those of the whole thin slab at its k-points, surface states and underside included, so they aren't the material's own. Those points omit Γ, so they can overstate even the slab's gap, and serve only to compare states. Where a molecule has no bound empty level, its LUMO is a state of its box. The dipole is the whole cell's, and is positive where its positive end is on top.", "in_order": [{"state": "the surface before the step", "is": "a minimum", "energy_eV": 0.0, "lengths_Å": {"C224–H223": 2.75, "C30–C224": 1.56, "Si50–H223": 1.48}, "bonded_neighbours_Å": {"C30": "C224 1.56, Si14 1.88, Si15 1.88, Si46 1.92", "Si50": "H223 1.48, C85 1.87, C86 1.88, C82 1.88", "H223": "Si50 1.48", "C224": "H227 1.09, H225 1.09, H226 1.09, C30 1.56"}, "loewdin_charges_e": {"C30": -0.73, "Si50": 0.98, "H223": -0.13, "C224": -0.44, "mean of all atoms": 0.04}, "gap_eV": {"r²SCAN+rVV10": 3.36, "HSE06-D3(BJ)": 3.98}, "band_edges_from_the_vacuum_eV": {"r²SCAN+rVV10": {"highest_filled": -5.92, "lowest_empty": -2.56}, "HSE06-D3(BJ)": {"highest_filled": -6.31, "lowest_empty": -2.32}}, "dipole_e_Å": -2.35}, {"state": "the path's start", "is": "a minimum", "energy_eV": 0.0, "lengths_Å": {"C224–H223": 2.7, "C30–C224": 1.56, "Si50–H223": 1.48}}, {"state": "the saddle", "is": "a saddle", "energy_eV": 3.25, "lengths_Å": {"C224–H223": 1.65, "C30–C224": 3.85, "Si50–H223": 1.61}, "angles_deg": {"C30–C224–H223": 61, "Si50–H223–C224": 174}, "imaginary_wavenumber_per_cm": 806, "stiff_vibrations_per_cm": [1398, 1407, 2173, 2181, 3074, 3235, 3245], "bonded_neighbours_Å": {"C30": "Si15 1.85, Si14 1.85, Si46 1.85", "Si50": "H223 1.61, C86 1.89, C82 1.89, C85 1.89", "H223": "Si50 1.61", "C224": "H227 1.08, H225 1.08, H226 1.08"}, "loewdin_charges_e": {"C30": -0.78, "Si50": 0.93, "H223": -0.04, "C224": -0.52, "mean of all atoms": 0.04}, "moments_muB": {"cell": 0.0, "C30": 0.6, "C224": -0.55, "Si50": -0.16}, "gap_eV": {"r²SCAN+rVV10": 0.63, "HSE06-D3(BJ)": 1.28}, "dipole_e_Å": -2.38}, {"state": "the path's end", "is": "a minimum", "energy_eV": 2.27, "lengths_Å": {"C224–H223": 1.09, "C30–C224": 4.19, "Si50–H223": 3.66}, "bonded_neighbours_Å": {"C30": "Si46 1.84, Si14 1.84, Si15 1.85", "Si50": "C82 1.88, C86 1.88, C85 1.89", "H223": "C224 1.09", "C224": "H227 1.09, H225 1.09, H226 1.09, H223 1.09"}, "loewdin_charges_e": {"C30": -0.8, "Si50": 0.84, "H223": 0.19, "C224": -0.65, "mean of all atoms": 0.04}, "moments_muB": {"cell": 0.0, "C30": 0.57, "Si50": -0.54}, "gap_eV": {"r²SCAN+rVV10": 1.03, "HSE06-D3(BJ)": 1.53}, "dipole_e_Å": -2.4}, {"state": "the surface after the step", "is": "a minimum", "stiff_vibrations_per_cm": [2176, 2184], "bonded_neighbours_Å": {"C30": "Si46 1.84, Si14 1.84, Si15 1.85", "Si50": "C82 1.88, C86 1.88, C85 1.88"}, "loewdin_charges_e": {"C30": -0.8, "Si50": 0.83, "mean of all atoms": 0.04}, "moments_muB": {"cell": 0.0, "C30": 0.57, "Si50": -0.55}, "gap_eV": {"r²SCAN+rVV10": 1.09, "HSE06-D3(BJ)": 1.58}, "band_edges_from_the_vacuum_eV": {"r²SCAN+rVV10": {"highest_filled": -5.35, "lowest_empty": -4.26}, "HSE06-D3(BJ)": {"highest_filled": -5.56, "lowest_empty": -3.98}}, "dipole_e_Å": -2.43}, {"state": "the leaving gas", "is": "a molecule of CH₄", "lengths_Å": {"C224–H223": 1.09}, "bonded_neighbours_Å": {"H223": "C224 1.09", "C224": "H226 1.09, H223 1.09, H227 1.09, H225 1.09"}, "loewdin_charges_e": {"H223": 0.21, "C224": -0.65, "mean of all atoms": 0.04}, "homo_lumo_gap_eV": {"r²SCAN+rVV10": 9.74, "HSE06-D3(BJ)": 10.18}}]}, "structures": {"about": "Positions in Å of the reacting groups and the atoms that hold them, with the vacuum along +z. The slab is periodic in its plane, so two bonded atoms may be printed a cell apart. The minima and saddles are r²SCAN+rVV10's.", "the path's start": "Si14 3.07 8.71 12.75; Si15 6.15 8.72 12.75; C30 4.60 9.65 12.21; Si46 4.61 9.77 10.30; Si50 3.06 12.44 10.19; C82 3.07 10.65 9.62; C85 1.53 13.33 9.58; C86 4.61 13.32 9.59; H223 3.02 12.54 11.67; C224 4.56 10.90 13.15; H225 3.60 11.40 13.14; H226 4.75 10.59 14.18; H227 5.30 11.66 12.90", "the saddle": "Si14 3.06 8.78 12.76; Si15 6.16 8.78 12.76; C30 4.61 9.51 12.06; Si46 4.61 9.75 10.23; Si50 3.08 12.42 10.22; C82 3.07 10.64 9.60; C85 1.54 13.32 9.60; C86 4.61 13.32 9.60; H223 3.08 12.50 11.82; C224 3.10 12.76 13.45; H225 2.04 12.78 13.69; H226 3.65 11.87 13.74; H227 3.63 13.70 13.49", "the path's end": "Si14 3.06 8.79 12.76; Si15 6.15 8.79 12.76; C30 4.61 9.52 12.06; Si46 4.61 9.75 10.24; Si50 3.08 12.41 10.19; C82 3.07 10.63 9.60; C85 1.54 13.32 9.61; C86 4.62 13.32 9.60; H223 1.99 12.95 13.64; C224 2.67 12.46 14.34; H225 2.14 11.68 14.89; H226 3.49 12.01 13.77; H227 3.07 13.19 15.03"}, "notes_on_the_results": {"doubts": ["A further relaxation, which began with an unpaired electron on each lone dangling bond, lowered the path's end by 0.10 eV and the surface after the step by 0.19 eV in r²SCAN+rVV10, and the values use that form. The way to it wasn't calculated, and any other state with two such bonds may be too high by about as much."]}, "run_times": ["relaxations with the learned potential PET-MAD and D3(BJ) (227 atoms): 78 s on 8 vCPUs (AMD EPYC).", "search for the step's paths with the learned potential PET-MAD and D3(BJ) (227 atoms): 3,858 s on 16 vCPUs (AMD EPYC).", "r²SCAN+rVV10 relaxation in our DFT code, with the learned potential PET-MAD choosing the steps, 7 runs (222 to 229 atoms): 81 to 363 s each on 16 vCPUs (AMD EPYC).", "r²SCAN+rVV10 single point in our DFT code, with a search for lower electronic states, 9 runs (222 to 227 atoms): 167 to 656 s each on 16 vCPUs (AMD EPYC, Intel Xeon).", "r²SCAN+rVV10 search for saddles and their ends in our DFT code, with the learned potential PET-MAD choosing the steps (227 atoms): 3,077 s on 16 vCPUs (AMD EPYC).", "r²SCAN+rVV10 relaxation of a molecule in our DFT code, with the learned potential PET-MAD choosing the steps (5 atoms): 27 s on 8 vCPUs (AMD EPYC).", "r²SCAN+rVV10 single point of a molecule in our DFT code, with a search for lower electronic states (5 atoms): 29 s on 8 vCPUs (Intel Xeon).", "rev-vdW-DF2 single point of a molecule in our DFT code, with a search for lower electronic states (5 atoms): 14 s on 8 vCPUs (AMD EPYC).", "RPBE single point of a molecule in our DFT code, with a search for lower electronic states (5 atoms): 10 s on 8 vCPUs (AMD EPYC).", "HSE06-D3(BJ) single point of a molecule in our DFT code, with a search for lower electronic states (5 atoms): 16 s on 8 vCPUs (AMD EPYC).", "rev-vdW-DF2 single point in our DFT code, with a search for lower electronic states (227 atoms): 127 s on 16 vCPUs (AMD EPYC).", "RPBE single point in our DFT code, with a search for lower electronic states (227 atoms): 102 s on 16 vCPUs (AMD EPYC).", "HSE06-D3(BJ) single point in our DFT code, with a search for lower electronic states (227 atoms): 27 s on one H200.", "rev-vdW-DF2 single points on 3 structures in our DFT code, with a search for lower electronic states (227 atoms): 800 s on 16 vCPUs (AMD EPYC).", "RPBE single points on 3 structures in our DFT code, with a search for lower electronic states (227 atoms): 636 s on 16 vCPUs (Intel Xeon).", "HSE06-D3(BJ) single points on 3 structures in our DFT code, with a search for lower electronic states (227 atoms): 2,579 s on 16 vCPUs (AMD EPYC).", "r²SCAN+rVV10 force constants by finite differences in our DFT code, 4 runs (222 to 227 atoms): 1,931 to 7,759 s each on 16 vCPUs (AMD EPYC, Intel Xeon).", "r²SCAN+rVV10 force constants by finite differences in our DFT code (5 atoms): 67 s on 8 vCPUs (AMD EPYC)."]}